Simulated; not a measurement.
{"formula": "Ag7Zn2GaSn2", "space_group": "Cmmm", "property": "orbital make-up of the electronic states", "method": {"name": "r²SCAN, with Löwdin's projections of the states", "program": "our DFT code", "known_error": "In our tests on 61 crystals, our DFT code and VASP agreed within 0.05 eV on a centre and 1 point on a share nine times in ten, but another choice of orbitals often changes a share by 10 to 60% of itself, and typically moves a centre by 0.1 eV, or by 0.3 for an early metal's d and 0.7 for a metal's p."}, "notes": ["Our DFT code projects the states on free atoms' orbitals, made orthogonal by Löwdin's method, and our own script averages over energy, so counts and shares are approximate.", "A shell's centre is the mean energy of the middle 80% of its filled states, over all its element's atoms, and its marks are the means around their 10% and 90% points. Its count includes its share of the bonds, so a formally empty shell has one too.", "In our tests against measurement (in arXiv:1505.05245 and arXiv:2007.11150), r²SCAN put the d states of Zn and Cd 1.6 to 3.2 eV too high.", "Energies are from the Fermi level, and states are counted down to −12 eV, or −17 for Zn 3d, Ga 4s, Ga 4p, Sn 5s and Sn 5p. A shell may have gaps between its marks, so its centre is a mean and needn't be a level. Weight in a distant band can pull a mark far out, and the centre too.", "Densities of states are of both spins, and are converged to about 5%, except beside narrow peaks and in dips. Those at the Fermi level are averaged over about 0.1 eV, so beside a steep edge they take in its tail.", "The rest of the states lies in shells that aren't named, such as most elements' outer s, or in no orbital, as between the atoms. Most metals' empty p shells aren't projected on, so their neighbours' counts and shares take in part of that weight.", "These states are calculated without spin–orbit coupling, which would split Sn 5p.", "The remaining notes are on the crystal's structure and ground state.", "r²SCAN puts grey tin, the reference for Sn, about 0.1 eV per atom too far below white tin, the metal (against the real difference in Mehl et al., arXiv:2010.07168). So a metal's formation energy can be about 0.1 eV too high for each Sn atom, as our fit to measured intermetallics also finds, with a wide scatter. That changes its energy above the hull only where elemental Sn is a competing phase."], "values": {"filled_shells": {"Ag 4d": {"electrons_per_atom": 9.8, "centre_eV": -5.08, "lower_mark_eV": -6.2, "upper_mark_eV": -3.9}, "Zn 3d": {"electrons_per_atom": 10.0, "centre_eV": -7.71, "lower_mark_eV": -7.8, "upper_mark_eV": -7.3}, "Ga 4s": {"electrons_per_atom": 1.5, "centre_eV": -6.23, "lower_mark_eV": -8.5, "upper_mark_eV": -1.3}, "Ga 4p": {"electrons_per_atom": 2.5, "centre_eV": -3.24, "lower_mark_eV": -6.4, "upper_mark_eV": -0.4}, "Sn 5s": {"electrons_per_atom": 1.7, "centre_eV": -7.43, "lower_mark_eV": -9.8, "upper_mark_eV": -2.2}, "Sn 5p": {"electrons_per_atom": 3.3, "centre_eV": -3.23, "lower_mark_eV": -6.8, "upper_mark_eV": -0.5}}, "states_at_the_fermi_level_per_eV_per_atom": 0.32, "mean_states_per_eV_per_atom_in_ranges_from_the_fermi_level": {"−1.5 to 0 eV": 0.33, "−0.3 to 0 eV": 0.34, "0 to 0.3 eV": 0.3, "0 to 1.5 eV": 0.28}, "shares_at_the_fermi_level_percent": {"Sn 5p": 34, "Ga 4p": 15, "Ag 4d": 10, "Ga 4s": 4, "Sn 5s": 3, "the rest": 34}, "states_at_the_fermi_level_per_eV_per_atom_of_its_element": {"Ag 4d": 0.055, "Zn 3d": 0.008, "Ga 4s": 0.14, "Ga 4p": 0.56, "Sn 5s": 0.064, "Sn 5p": 0.64}}, "structure": {"cell": {"a": 5.765, "b": 6, "c": 12.824}, "sites": [["Ag", "2a", 0, 0, 0], ["Ag", "4h", 0.2372, 0, 0.5], ["Ag", "8m", 0.25, 0.25, 0.1561], ["Zn", "4k", 0, 0, 0.3121], ["Ga", "2b", 0.5, 0, 0], ["Sn", "4l", 0, 0.5, 0.3173]], "relaxed_in": "r²SCAN", "starting_structure": "a calculated one from the Alexandria database"}, "ground_state": {"method": "r²SCAN", "program": "our DFT code", "energy_above_hull_meV_per_atom": 109, "magnetic_order": "none"}, "notes_on_the_results": {"notes": ["Within 1.5 eV of the Fermi level the density of states, per eV and atom and averaged over about 0.1 eV, is highest (0.36) at −0.95 eV. Within 1.5 eV of the Fermi level it is lowest (0.25) at +1.35 eV."]}, "run_times": {"this_property": ["Our DFT code, r²SCAN single point with density of states (12 atoms, 243 k-points, 1,280-point k-mesh for the density of states): 38 s on 16 vCPUs (Intel Xeon)."]}}